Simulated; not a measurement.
{"formula": "Zr2FePtBi2", "space_group": "I-42d", "property": "piezoelectric response", "method": {"name": "r²SCAN, from the Berry phases and stresses of strained cells, the Born charges and the vibrations at Γ, at 0 K", "program": "dft", "known_error": "In our tests of r²SCAN on three crystals like wurtzite, d₃₃ was 2 to 20% from the measured one, and a soft crystal's coefficients, or those whose electrons' and atoms' parts largely cancel, can be much further off."}, "notes": ["The coefficients are the independent ones of one domain, in Voigt's notation, with x along a and y in the plane of a and b. e is for a held strain, and d for a free crystal. Both change sign in the inverted crystal.", "The values leave out spin–orbit coupling.", "The remaining notes are on the crystal's structure and ground state.", "r²SCAN puts the magnetic metals Cr, Fe and Co too low in energy beside many of their compounds, so one that has been made can seem unstable, most of all where that element is among its competing phases."], "caution": "The crystal's structure or ground state is in some doubt; see the notes after the results.", "values": {"largest_longitudinal_e_C_per_m2": 1.14, "largest_longitudinal_d_pC_per_N": 11.9, "largest_shear_d_pC_per_N": 32.6, "size_of_hydrostatic_d_pC_per_N": 0.0, "largest_longitudinal_g_mV_m_per_N": 38.8, "largest_thickness_coupling_k2_percent": 2.2, "largest_shear_thickness_coupling_k2_percent": 7.9, "largest_clamped_film_e31f_C_per_m2": 1.72, "largest_harvesting_figure_GPa": 9.8, "e_C_per_m2": {"e14": 0.77, "e36": 1.41}, "d_pC_per_N": {"d14": 14.6, "d36": 32.6}, "elastic_constants_GPa": {"C11": 221, "C12": 89.5, "C13": 83.0, "C33": 225, "C44": 52.9, "C66": 43.1}}, "structure": {"cell": {"a": 6.374, "c": 12.62}, "sites": [["Zr", "8d", 0.2437, 0.25, 0.125], ["Fe", "4a", 0, 0, 0], ["Pt", "4b", 0, 0, 0.5], ["Bi", "8d", 0.7707, 0.25, 0.125]], "relaxed_in": "r²SCAN", "starting_structure": "a calculated one from the Open Quantum Materials Database"}, "ground_state": {"method": "r²SCAN", "program": "dft", "energy_above_hull_meV_per_atom": 71, "magnetic_order": "none"}, "notes_on_the_results": {"notes": ["The longitudinal e is largest in size along (x, y, z) = (0.58, 0.58, 0.58), at +1.14 C/m². Of that, +0.09 comes from the electrons with the atoms held, and +1.05 from the atoms' shifts.", "A plate's most nearly longitudinal thickness vibration has a coupling k² of up to 2.2%, with the plate's normal along (x, y, z) = (0.58, 0.58, 0.56). Along it, the static permittivity with the cell held is 32.2, and the stiffness against stretching is 197 GPa. A shear thickness vibration's k² is up to 7.9%, with the normal along (x, y, z) = (0.73, 0.00, 0.68). Its motion is along (x, y, z) = (0.00, 1.00, 0.00), with an e of 1.09 C/m² in size and a stiffness at zero field of 47.7 GPa. The static permittivity along that normal is 32.5.", "In a film that its substrate holds in the plane, the transverse coefficient e₃₁,f, which is the charge on its faces for a stretch in the plane, is up to 1.72 C/m² in size, with the film's normal along (x, y, z) = (0.41, 0.41, 0.82). With that normal, e₃₁,f is −1.72 C/m² for a stretch along (x, y, z) = (0.71, −0.71, 0.00), against −0.03 for one across that. Of the −1.72, −0.17 comes from the electrons with the atoms held, and −1.55 from the atoms' shifts. The harvesting figure e₃₁,f²/ε is up to 9.8 GPa, with the normal along (x, y, z) = (0.41, 0.41, 0.81), where the film's relative permittivity is 34.2.", "In size, the largest longitudinal d is 11.9 pC/N, along (x, y, z) = (0.58, 0.58, 0.58). The largest voltage coefficient g of a plate with electrodes on its faces, which is d over the free crystal's permittivity, both along its normal, is 38.8 mV m/N, along (x, y, z) = (0.59, 0.59, 0.56). The largest shear coefficient of any cut is 32.6 pC/N in size, with the field along c, and the shear in the plane normal to the field. The crystal isn't polar, so an equal pressure on all sides gives no polarisation.", "The remaining notes are on the crystal's structure and ground state.", "Spin–orbit coupling narrows the gap in r²SCAN little, if at all. In our tests on such compounds of Pb, Bi or Po, that gap was typically 20 to 30% narrower than HSE06's, which may itself be too wide."]}, "run_times": {"this_property": ["r²SCAN DFPT Γ-point phonons, permittivity and Born charges with their ground state (12 atoms, 5×5×5 k-mesh, further k-points of its own for the field's response): 96 s on 16 vCPUs (Intel Xeon).", "r²SCAN single point with Berry-phase polarisation, 3 runs (12 atoms, 6×6×6 k-mesh): 25 to 39 s each on 4 vCPUs (Intel Xeon), summing to 1.7 min.", "r²SCAN single point with Berry-phase polarisation, 2 runs (12 atoms, 6×6×6 k-mesh): 21 to 29 s each on 16 vCPUs (Intel Xeon).", "Together these used 46 vCPU-minutes."]}}